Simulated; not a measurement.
{"formula": "Zr2FePdSb2", "space_group": "I-42d", "property": "lattice thermal conductivity", "of": {"temperature_K": 600}, "method": {"name": "the phonons' Boltzmann equation with three-phonon, four-phonon and isotope scattering, and wave-like tunnelling between branches, on forces from r²SCAN", "program": "The DFT code, phono3py 4.13 and FourPhonon 1.3, with our own scripts for the force constants", "known_error": "In our test of r²SCAN near 300 K on 44 crystals that are bonded in three dimensions, it lay typically 13% above single crystals' measured values and 50% above polycrystals', and one in ten was off by a factor of 2."}, "notes": ["The crystal is taken as perfectly ordered, and any mixing of its elements on one kind of site, as in a solid solution, would usually lower the conductivity, and greatly if their masses differ widely.", "The conductivity is a mean over directions, for the perfect lattice as it is at 0 K, whether or not that survives to this temperature.", "The force constants were fitted to the forces in 118 randomly displaced supercells, with Born charges found by perturbation theory with r²SCAN.", "The strongest bonds set the cubic forces' share, which says little of a loosely held atom.", "The carriers' medians are weighted by the heat that each mode carries, and that of the free path needn't be the product of the other two. These medians follow whichever modes still carry the heat, so more scattering can raise them.", "Branches are counted from the lowest at each wavevector.", "The phonons' mesh has 810 wavevectors, and a listed mode's share of the heat is that of all its equivalent wavevectors together. The modes nearest Γ also stand for the longer waves that the mesh misses, so their shares, and those of the lowest frequencies, depend on the mesh.", "Tunnelling between branches is in the conductivity, and is left out of the shares of the heat and of the medians.", "Wavevectors q are in the reciprocal axes of the conventional cell.", "The values leave out spin–orbit coupling."], "caution": "The crystal's structure or ground state is in some doubt; see the notes after the results.", "values": {"conductivity_W_per_m_K": 5.0, "conductivity_by_axis_W_per_m_K": {"a": 5.0, "b": 5.0, "c": 4.9}, "isotopically_pure_conductivity_W_per_m_K": 5.0, "conductivity_in_100_nm_grains_W_per_m_K": 3.7, "frequency_below_which_heat_is_carried_in_100_nm_grains_cm-1": {"50%": 78, "90%": 166}, "percent_of_heat_by_the_lowest_three_branches_in_100_nm_grains": 63, "lattice_thermal_diffusivity_mm2_per_s": 2.5, "isochoric_heat_capacity_MJ_per_m3_K": 2.03, "heat_carriers": {"median_free_path_nm": 24, "median_speed_km_per_s": 2.7, "median_lifetime_ps": 7.9, "percent_of_heat_capacity_that_carries_half_the_heat": 1.7}, "frequency_below_which_heat_is_carried_cm-1": {"50%": 68, "90%": 147}, "percent_of_heat_by_frequency_cm-1": {"0 to 20": 6, "20 to 40": 17, "40 to 60": 19, "60 to 80": 20, "80 to 100": 13, "100 to 120": 5, "120 to 140": 9, "140 to 160": 3, "160 to 180": 3, "180 to 200": 2, "over 200": 3}, "percent_of_heat_by_branch": {"1": 22, "2": 22, "3": 27, "4": 3, "5": 1, "6": 1, "7 to 36": 23}, "modes_that_carry_the_most_heat": [{"branch": 3, "at": "q = (1/9, 0, 1/5)", "equivalent_wavevectors": 8, "frequency_cm-1": 42, "speed_km_per_s": 5.1, "lifetime_ps": 25, "percent_of_heat": 3.7}, {"branch": 3, "at": "q = (1/9, 0, 0)", "equivalent_wavevectors": 4, "frequency_cm-1": 32, "speed_km_per_s": 5.3, "lifetime_ps": 38, "percent_of_heat": 3.6}, {"branch": 1, "at": "q = (1/9, 0, 0)", "equivalent_wavevectors": 4, "frequency_cm-1": 16, "speed_km_per_s": 2.8, "lifetime_ps": 80, "percent_of_heat": 2.1}, {"branch": 3, "at": "q = (1/9, 1/9, 1/5)", "equivalent_wavevectors": 8, "frequency_cm-1": 52, "speed_km_per_s": 5.0, "lifetime_ps": 16, "percent_of_heat": 2.1}, {"branch": 3, "at": "q = (2/9, 1/9, 1/5)", "equivalent_wavevectors": 16, "frequency_cm-1": 73, "speed_km_per_s": 4.7, "lifetime_ps": 9.6, "percent_of_heat": 1.8}, {"branch": 1, "at": "q = (1/9, 0, 1/5)", "equivalent_wavevectors": 8, "frequency_cm-1": 23, "speed_km_per_s": 2.8, "lifetime_ps": 40, "percent_of_heat": 1.8}, {"branch": 2, "at": "q = (1/9, 0, 0)", "equivalent_wavevectors": 4, "frequency_cm-1": 17, "speed_km_per_s": 2.8, "lifetime_ps": 62, "percent_of_heat": 1.7}, {"branch": 3, "at": "q = (1/9, 1/9, 0)", "equivalent_wavevectors": 4, "frequency_cm-1": 44, "speed_km_per_s": 5.1, "lifetime_ps": 21, "percent_of_heat": 1.6}], "heat_capacity_weighted_anharmonic_linewidth_percent_of_frequency": 1.2, "cubic_forces_at_classical_thermal_displacements_percent_of_harmonic": 18, "four_phonon_percent_of_heat_carrying_phonons_scattering": 6, "tunnelling_percent_of_conductivity": 6}, "structure": {"cell": {"a": 6.241, "c": 12.358}, "sites": [["Zr", "8d", 0.2376, 0.25, 0.125], ["Fe", "4a", 0, 0, 0], ["Pd", "4b", 0, 0, 0.5], ["Sb", "8d", 0.7644, 0.25, 0.125]], "relaxed_in": "r²SCAN", "starting_structure": "a calculated one from the Open Quantum Materials Database"}, "ground_state": {"method": "r²SCAN", "program": "dft", "energy_above_hull_meV_per_atom": 0, "magnetic_order": "none"}, "notes_on_the_results": {"notes": ["The conductivity would be 7% higher without four-phonon scattering, and unchanged in the relaxation-time approximation.", "Our own correction for the longest sound waves, which phono3py's mesh samples poorly, gives 9% of the conductivity.", "The grains' walls are taken to scatter every phonon. The conductivity in grains includes 0.32 W/(m K) of tunnelling, which was calculated again with the walls' scattering added to the modes' widths.", "Tunnelling isn't calculated again for the mean values without four-phonon scattering and with one isotope of each element, but is held at 0.32 W/(m K).", "By the fitted force constants, the lowest optical mode at Γ is 98 cm⁻¹, with 59% of its kinetic energy on Sb and 41% on Zr; and the lowest mode of the waves that double the cell, at the zone-boundary point q = (0, 0, 1), is 68 cm⁻¹, moving the atoms mostly perpendicular to c, with 45% of its kinetic energy on Sb, 32% on Zr and 16% on Pd. A mode can be low because its atoms are heavy, so these shares needn't show which atom is held most loosely.", "A separate calculation of its harmonic spectrum, by frozen waves, found no imaginary mode at its own wavevectors.", "The remaining notes are on the crystal's structure and ground state.", "Without spin–orbit coupling, a narrow gap in r²SCAN of a compound of Sb, Te, Hg or Tl can be too wide as well as too narrow."]}, "run_times": {"this_property": ["Drawing of randomly displaced supercells: 1 s on 4 vCPUs (AMD EPYC).", "r²SCAN single point, 112 runs: from 12 s (36 atoms, 12 k-points) to 44 s (60 atoms, 16 k-points) on 16 vCPUs, summing to 42 min.", "r²SCAN single point, 10 runs (36 atoms, 9 k-points): 32 to 40 s each on 4 vCPUs (AMD EPYC), summing to 5.9 min.", "r²SCAN DFPT permittivity and Born charges with their ground state (12 atoms, 5×5×5 k-mesh, further k-points of its own for the field's response): 23 s on 16 vCPUs (AMD EPYC).", "phono3py and FourPhonon, phonon Boltzmann transport with three-phonon scattering and randomly sampled four-phonon processes, after a fit of force constants to given forces (12 atoms, 810 three-phonon q-points): 3.5 min on 16 vCPUs (AMD EPYC).", "Together these used 13 vCPU-hours."]}}